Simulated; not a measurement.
{"formula": "Ti5NbSn2", "space_group": "P-4m2", "property": "orbital make-up of the electronic states", "method": {"name": "r²SCAN, with Löwdin's projections of the states", "program": "our DFT code", "known_error": "In our tests on 61 crystals, our DFT code and VASP agreed within 0.05 eV on a centre and 1 point on a share nine times in ten, but another choice of orbitals often changes a share by 10 to 60% of itself, and typically moves a centre by 0.1 eV, or by 0.3 for an early metal's d and 0.7 for a metal's p."}, "notes": ["Our DFT code projects the states on free atoms' orbitals, made orthogonal by Löwdin's method, and our own script averages over energy, so counts and shares are approximate.", "A shell's centre is the mean energy of the middle 80% of its filled states, over all its element's atoms, and its marks are the means around their 10% and 90% points. Its count includes its share of the bonds, so a formally empty shell has one too.", "Energies are from the Fermi level, and states are counted down to −17 eV. A shell may have gaps between its marks, so its centre is a mean and needn't be a level. Weight in a distant band can pull a mark far out, and the centre too.", "Densities of states are of both spins, and are converged to about 5%, except beside narrow peaks and in dips. Those at the Fermi level are averaged over about 0.1 eV, so beside a steep edge they take in its tail.", "The rest of the states lies in shells that aren't named, such as most elements' outer s, or in no orbital, as between the atoms. Most metals' empty p shells aren't projected on, so their neighbours' counts and shares take in part of that weight.", "These states are calculated without spin–orbit coupling, which would split Sn 5p.", "The remaining notes are on the crystal's structure and ground state.", "r²SCAN can give a metal moments that are too large, or that the real one lacks, and can choose the wrong order."], "structure": {"cell": {"a": 5.3, "c": 5.195}, "sites": [["Ti", "1a", 0, 0, 0], ["Ti", "4k", 0.2511, 0.5, 0.2581], ["Nb", "1d", 0, 0, 0.5], ["Sn", "2g", 0, 0.5, 0.754]], "relaxed_in": "r²SCAN", "starting_structure": "a calculated one from the Open Quantum Materials Database"}, "values": {"filled_shells": {"Ti 3d": {"electrons_per_atom": 2.9, "centre_eV": -1.33, "lower_mark_eV": -3.4, "upper_mark_eV": -0.3}, "Nb 4d": {"electrons_per_atom": 4.6, "centre_eV": -1.6, "lower_mark_eV": -4.0, "upper_mark_eV": -0.4}, "Sn 5s": {"electrons_per_atom": 1.3, "centre_eV": -8.31, "lower_mark_eV": -9.0, "upper_mark_eV": -6.1}, "Sn 5p": {"electrons_per_atom": 3.3, "centre_eV": -3.07, "lower_mark_eV": -4.6, "upper_mark_eV": -1.3}}, "states_at_the_fermi_level_per_eV_per_atom": 0.92, "mean_states_per_eV_per_atom_in_ranges_from_the_fermi_level": {"−1.5 to 0 eV": 1.15, "−0.3 to 0 eV": 1.01, "0 to 0.3 eV": 0.83, "0 to 1.5 eV": 0.89}, "shares_at_the_fermi_level_percent": {"Ti 3d": 74, "Nb 4d": 11, "Sn 5p": 6, "the rest": 9}, "states_at_the_fermi_level_per_eV_per_atom_of_its_element": {"Ti 3d": 1.09, "Nb 4d": 0.84, "Sn 5s": 0.014, "Sn 5p": 0.21}}, "ground_state": {"method": "r²SCAN", "program": "our DFT code", "energy_above_hull_meV_per_atom": 29, "magnetic_order": "ferromagnetic"}, "notes_on_the_results": {"notes": ["Within 1.5 eV of the Fermi level the density of states, per eV and atom and averaged over about 0.1 eV, is highest (1.46) at −1.40 eV. It stays above half of that from −1.73 to −0.83 eV, which reaches beyond those 1.5 eV. Within 1.5 eV of the Fermi level it is lowest (0.62) at +0.30 eV."]}, "run_times": {"this_property": ["Our DFT code, r²SCAN single point with density of states (8 atoms, 7×7×7 k-mesh, 13×13×13 k-mesh for the density of states, spin-polarised): 53 s on 16 vCPUs (AMD EPYC)."]}}